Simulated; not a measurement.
{"formula": "YZrNi4", "space_group": "F-43m", "property": "relaxed structure and formation energy", "method": {"name": "r²SCAN", "program": "dft", "known_error": "On alloys and other crystals with few anions or none in our tests, it missed measured formation enthalpies by 0.05 eV per atom and volumes by 1.5% on average. Its competing phases and elements may have used any of our builds. Put on one zero, their energies agreed within 0.13 meV per atom in nine of ten, but about one magnetic run in fifty ended in another state."}, "notes": ["A learned potential took the relaxation's first steps, and DFT finished it. No distortion of lower symmetry was looked for, except any that an order of spins or orbitals brings, so the crystal may be unstable against one.", "The hull is built from a list of measured and predicted phases of these elements, in the same method. Most of those were relaxed by a learned potential and then loosely by DFT, which in a few left the potential's cell as it was.", "In our tests the cohesive energies of 22 transition metals missed by 0.4 eV per atom on average, and a compound carries its elements' errors in proportion.", "The states at the Fermi level are averaged over about 0.1 eV.", "The formation energy is relative to hcp Y (ferromagnetic in r²SCAN, unlike the real metal; the moments lower that metal by about 40 meV per Y atom), ω-Zr (lower in r²SCAN than its usual form) and ferromagnetic fcc Ni.", "Our list of phases has no other structure of this formula, so none was compared."], "values": {"formation_energy_eV_per_atom": -0.343, "energy_above_hull_meV_per_atom": 76, "cohesive_energy_eV_per_atom": 5.08, "band_gap_eV": 0.0, "states_at_fermi_level_per_eV_per_atom": 0.74, "unenhanced_sommerfeld_coefficient_mJ_per_K2_per_mol_of_atoms": 1.75, "density_g_per_cm3": 7.98, "volume_Å3_per_atom": 14.39, "magnetic_order": "none", "dimensions_of_bonding": 3, "is_polar": false, "nearest_neighbours_Å": {"Ni–Ni": 2.47, "Y–Ni": 2.91, "Zr–Ni": 2.91}, "neighbours": {"Y": "12 Ni at 2.91 Å and 4 Zr at 3.04 Å", "Zr": "12 Ni at 2.91 Å and 4 Y at 3.04 Å", "Ni": "6 Ni (3 at 2.47 and 3 at 2.49 Å), 3 Zr at 2.91 Å and 3 Y at 2.91 Å [icosahedron]"}, "lowest_mixture_of_other_formulas": [{"formula": "ZrNi3", "space_group": "P6_3/mmc", "share_of_atoms": 0.667, "formation_energy_eV_per_atom": -0.441, "structure_is_from": "the Materials Project"}, {"formula": "YNi", "space_group": "Pnma", "share_of_atoms": 0.333, "formation_energy_eV_per_atom": -0.374, "structure_is_from": "the Materials Project"}], "energy_above_that_mixture_meV_per_atom": 76}, "structure": {"cell": {"a": 7.016}, "sites": [["Y", "4a", 0, 0, 0], ["Zr", "4c", 0.25, 0.25, 0.25], ["Ni", "16e", 0.6246, 0.6246, 0.6246]], "relaxed_in": "r²SCAN", "before_relaxation": {"source": "a calculated one from the Alexandria database", "space_group": "F-43m", "cell": {"a": 7.085}, "sites": [["Y", "4a", 0, 0, 0], ["Zr", "4c", 0.25, 0.25, 0.25], ["Ni", "16e", 0.6247, 0.6247, 0.6247]]}}, "notes_on_the_results": {"notes": ["No lower state came from starting with parallel or opposed spins."]}, "run_times": {"relaxation_and_ground_state": ["The learned potential PET-OMat, first guess at the structure, which DFT may not use (6 atoms): 7 s on 4 vCPUs (AMD EPYC).", "r²SCAN single point, 10 runs (6 atoms): from 6 s (7×7×7 k-mesh, light settings) to 23 s (7×7×7 k-mesh, spin-polarised, light settings) on 4 vCPUs (Intel Xeon), summing to 2.1 min.", "r²SCAN relaxation (6 atoms, 432 k-points, 4 steps): 9 s on 4 vCPUs (Intel Xeon).", "r²SCAN single point with band energies (6 atoms, 8×8×8 k-mesh, bands at 96 k-points): 17 s on 4 vCPUs (Intel Xeon).", "Together these used 11 vCPU-minutes."]}}